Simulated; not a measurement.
{"subject": "Segregation of P to the coincidence interface of Ir(111) with bcc Ta(110)", "series": ["Guests at the coincidence interface of Ir(111) with bcc Ta(110), in which the guest changes", "P at the interfaces of Ir (fcc), in which the other material or the faces that meet changes"], "method": "Plane-wave PAW r²SCAN, at a cutoff of 570 eV, with no spin–orbit coupling, zero-point energy or entropy. The periodic cell has 112 sites and one guest for every 0.77 nm² of the interface, 8.2 Å from its images. Its size is fixed, and its second interface, whose atoms are held, is 13.4 Å away across the Ir. The learned potential PET-MAD proposed forms at the interface from 72 starts. r²SCAN relaxed 8 of those forms, mostly the likeliest to be lowest. The perfect crystal, in a cell of 108 sites, was searched likewise. The starts had the guest both on sites and in holes, and an atom that it replaces goes to the perfect crystal. A guest beside a vacancy wasn't tried, and a large one may lie lower there. Nor was it tried on the sites of the Ta or inside that, where it may lie lower. Relaxations ran to 0.015 eV/Å, looser than the program's default, on 5 k-points with a Gaussian smearing of 0.25 eV. Each energy is a single point on 33 k-points, at a smearing of 0.15 eV, with a search for lower electronic states, extrapolated to no smearing. In those the program solves a few k-points and interpolates to the rest, which isn't its default, and the search's trials take a coarser mesh. The other cells' meshes are about as dense. The other methods are such single points on r²SCAN's lowest structures, scaled to their own volume of Ir: PBEsol (330 eV, lengths × 0.9959) and RPBE (330 eV, lengths × 1.011). Neighbours are an element's atoms up to 1.25 times as far as its nearest. A segregation energy is a form's energy less that of the guest's lowest form in the perfect crystal, so a negative one means that the interface binds it. Whether the guest would dissolve or precipitate isn't tested.", "known_errors": "In our tests on 6 cases at interfaces, twice the area moved the lowest segregation energy by 0.04 eV on average (8% of the mean size, and at most 0.11 eV), and the change in the work of separation by 0.07 eV on average (8% of the mean size, and at most 0.18 eV). Harder searches on other potentials found a form over 0.05 eV lower, in the bulk or at the interface, in none of 20 random cases, and on the faces in 4 of 20. None of those tests had a compound wire or SiO2. ", "lab_check": "Too few measurements could be compared to pass or fail our segregation energies at interfaces. Against the only one, a loosely measured enthalpy at Al's interface with Al₂O₃, r²SCAN bound the guest too weakly, by 57% of the measured size.", "clean_interface": {"method": "r²SCAN", "surface_cells_of_wire_and_partner": [6, 5], "angle_between_their_shortest_lattice_vectors_deg": 19.5, "wire_strain_percent": 0, "partner_principal_strains_percent": [0.8, -1.3], "wire_thickness_A": 13.4, "partner_thickness_A": 9.3, "wire_atoms_in_a_full_layer": 12, "wire_atoms_added_at_the_interface": 0, "wires_outer_layers": [{"atoms": 12, "spacing_from_the_partners_first_layer_A": 2.3}], "pairs_across_the_interface": {"Ir-Ta": {"shortest_A": 2.51, "within_3.73_A": {"pairs_per_nm2": 52.1, "mean_A": 3.0}}}, "work_of_separation_J_m2": 5.7, "work_of_parting_one_layer_within_the_wire_J_m2": 3.67, "found_by": "learned potentials' searches over translations and the number of the wire's atoms, with the lowest forms relaxed in r²SCAN. The orientation and termination were chosen, and the interface was kept sharp."}, "in_the_perfect_crystal": [{"form": "in place of Ir", "r²SCAN": {"site_without_the_guest": {"neighbours": "12 Ir at a mean 2.72 Å", "Voronoi_volume_A3": 14.2}, "guest_off_that_site_A": 0.43, "guest_to_neighbours_A": {"Ir": [2.42, 2.43, 2.44, 2.45, 2.72, 2.74, 2.75, 2.76]}, "guest_Voronoi_volume_A3": 14.0, "largest_move_of_the_host_A": 0.03, "guest_Bader_charge_e": 0.17}}, {"form": "interstitial", "r²SCAN": {"nearest_site_of_the_clean_cell_A": 1.92, "guest_to_neighbours_A": {"Ir": [2.18, 2.18, 2.18, 2.18, 2.18, 2.18]}, "guest_Voronoi_volume_A3": 10.3, "largest_move_of_the_host_A": 0.26, "guest_Bader_charge_e": 0.82, "above_the_lowest_eV": 1.87}}], "at_the_interface": [{"form": "in place of Ir, 1.2 Å from the plane", "such_places_per_nm2": 2.6, "r²SCAN": {"site_without_the_guest": {"neighbours": "1 Ta at a mean 2.51 Å and 9 Ir at a mean 2.71 Å", "Voronoi_volume_A3": 14.9}, "guest_off_that_site_A": 0.44, "guest_to_neighbours_A": {"Ir": [2.33, 2.37, 2.39, 2.43, 2.49, 2.78], "Ta": [2.48]}, "guest_Voronoi_volume_A3": 13.3, "largest_move_of_the_host_A": 0.41, "guest_Bader_charge_e": -0.04, "segregation_energy_eV": -1.35}}, {"form": "in place of Ir, 1.2 Å from the plane", "such_places_per_nm2": 2.6, "r²SCAN": {"site_without_the_guest": {"neighbours": "2 Ta at a mean 2.79 Å and 9 Ir at a mean 2.72 Å", "Voronoi_volume_A3": 14.8}, "guest_off_that_site_A": 0.52, "guest_to_neighbours_A": {"Ir": [2.33, 2.38, 2.4, 2.42, 2.52, 2.69, 2.78], "Ta": [2.51]}, "guest_Voronoi_volume_A3": 12.8, "largest_move_of_the_host_A": 0.67, "guest_Bader_charge_e": -0.01, "segregation_energy_eV": -1.28}}, {"form": "in place of Ir, 1.1 Å from the plane (the roomiest site)", "such_places_per_nm2": 2.6, "r²SCAN": {"site_without_the_guest": {"neighbours": "1 Ta at a mean 2.51 Å and 9 Ir at a mean 2.75 Å", "Voronoi_volume_A3": 15.2}, "guest_off_that_site_A": 0.52, "guest_to_neighbours_A": {"Ir": [2.32, 2.42, 2.44, 2.47, 2.57, 2.65, 2.86], "Ta": [2.5]}, "guest_Voronoi_volume_A3": 13.2, "largest_move_of_the_host_A": 0.51, "guest_Bader_charge_e": -0.04, "segregation_energy_eV": -0.99}}, {"form": "in place of Ir, 1.1 Å from the plane", "such_places_per_nm2": 2.6, "r²SCAN": {"site_without_the_guest": {"neighbours": "9 Ir at a mean 2.73 Å and 3 Ta at a mean 2.85 Å", "Voronoi_volume_A3": 14.7}, "guest_off_that_site_A": 0.31, "guest_to_neighbours_A": {"Ir": [2.34, 2.38, 2.4, 2.5, 2.52, 2.58, 2.86], "Ta": [2.81, 3.25, 3.28]}, "guest_Voronoi_volume_A3": 13.4, "largest_move_of_the_host_A": 0.37, "guest_Bader_charge_e": 0.04, "segregation_energy_eV": -0.93}}, {"form": "in place of Ir, 1.1 Å from the plane", "such_places_per_nm2": 2.6, "r²SCAN": {"site_without_the_guest": {"neighbours": "9 Ir at a mean 2.74 Å and 3 Ta at a mean 2.83 Å", "Voronoi_volume_A3": 14.8}, "guest_to_neighbours_A": {"Ir": [2.33, 2.38, 2.39, 2.55, 2.6, 2.64, 2.89], "Ta": [2.82, 3.11, 3.17]}, "guest_Voronoi_volume_A3": 13.6, "largest_move_of_the_host_A": 0.5, "guest_Bader_charge_e": 0.0, "segregation_energy_eV": -0.7}}, {"form": "in place of Ir, 1.1 Å from the plane", "such_places_per_nm2": 2.6, "r²SCAN": {"site_without_the_guest": {"neighbours": "3 Ta at a mean 2.92 Å and 9 Ir at a mean 2.74 Å", "Voronoi_volume_A3": 15.0}, "guest_off_that_site_A": 0.41, "guest_to_neighbours_A": {"Ir": [2.34, 2.38, 2.42, 2.48, 2.7], "Ta": [2.54]}, "guest_Voronoi_volume_A3": 14.2, "largest_move_of_the_host_A": 0.36, "guest_Bader_charge_e": -0.07, "segregation_energy_eV": -0.65}}, {"form": "in place of Ir, 2.9 Å from the plane (the tightest site)", "such_places_per_nm2": 2.6, "r²SCAN": {"site_without_the_guest": {"neighbours": "12 Ir at a mean 2.72 Å", "Voronoi_volume_A3": 14.2}, "guest_off_that_site_A": 0.69, "guest_to_neighbours_A": {"Ir": [2.31, 2.4, 2.44, 2.45, 2.49, 2.57]}, "guest_Voronoi_volume_A3": 14.0, "largest_move_of_the_host_A": 0.23, "guest_Bader_charge_e": 0.16, "segregation_energy_eV": -0.57}}], "lowest_form": {"segregation_energy_eV": {"r²SCAN": -1.35, "PBEsol": -1.3, "RPBE": -1.24}, "agreement": "The methods agree on the sign. In r²SCAN, PBEsol and RPBE the interface binds the guest. They span 0.11 eV, or 8% of the largest."}, "structure": {"about": "The lowest form at the interface, relaxed in r²SCAN, in Å, from the guest outwards. The interface is normal to z.", "cell": [[-4.078, 7.063, 0.0], [-6.797, -7.063, 0.0], [-0.947, -0.616, 22.764]], "atoms": "P 0.00 0.00 0.00; Ir -0.37 -1.31 -1.89; Ir 0.98 1.10 -1.85; Ir 1.08 -2.10 0.39; Ir 2.36 0.38 0.42; Ta -0.62 0.68 2.31; Ir -1.63 -1.78 0.58; Ir -1.74 1.06 -1.90; Ir 0.92 2.74 0.48; Ir -1.77 2.58 0.33; Ir -3.15 0.40 0.35; Ir 2.38 -1.29 -1.91; Ta -0.06 -2.17 2.73; Ta 2.41 -0.82 2.68; Ir -3.08 -1.26 -1.89; Ta 1.92 2.09 2.71; Ir -0.40 3.43 -1.88; Ta -3.07 -0.74 2.69; Ir 0.97 -3.66 -1.88; Ir 1.01 -0.51 -4.11; Ir 3.74 1.04 -1.91; Ir -0.46 -4.32 0.46; Ir -1.75 -3.62 -1.88; Ir -1.70 -0.53 -4.11; Ta -1.05 3.47 2.64; Ir 3.65 2.59 0.37; Ir -0.35 1.84 -4.09; Ir 2.35 3.41 -1.86; Ta 0.87 0.02 4.93; Ta -2.49 -3.47 2.66; Ir -0.36 -2.89 -4.12; Ir -0.37 5.03 0.43; Ir 2.37 1.84 -4.11; Ir 5.10 0.23 0.27; Ta -1.55 -1.40 5.03; Ir -3.08 1.84 -4.11; Ir 2.35 -2.87 -4.09; Ta -2.05 1.41 4.94; Ta 4.78 0.84 2.67; Ir 3.73 -0.53 -4.11; Ir 2.49 4.98 0.40; Ta 0.59 -4.98 2.68; Ta 0.37 2.86 5.02; Ta 1.25 5.01 2.66; Ir -3.08 -2.86 -4.10; Ta 1.46 -2.81 5.01; Ir 1.00 4.17 -4.11; Ir -4.43 -0.51 -4.10; Ir 1.01 5.74 -1.90; Ta 3.33 1.44 5.03; Ir -0.38 -5.97 -1.89; Ir -0.35 0.27 -6.31; Ta 3.89 -1.38 5.03; Ta -1.00 -4.20 5.04; Ir 1.00 -2.09 -6.32; Ir 2.38 0.26 -6.32; Ta -4.56 0.05 4.99; Ir -1.72 -5.22 -4.11; Ir -1.71 -2.10 -6.32; Ir 1.01 2.61 -6.32; Ta -4.02 -2.78 5.01; Ir -3.06 0.25 -6.32; Ir -1.71 2.61 -6.32; Ta -0.62 0.77 7.29; Ta -0.06 -2.04 7.32; Ta 2.39 -0.64 7.32; Ir -0.34 -4.46 -6.32; Ir 3.72 2.61 -6.32; Ta 1.82 2.19 7.31; Ta -3.04 -0.63 7.32; Ir -0.35 4.96 -6.32; Ir 5.09 0.27 -6.31; Ta -1.14 3.60 7.34; Ir 2.36 4.97 -6.32; Ta -2.51 -3.46 7.36; Ir -0.36 -1.29 -8.51; Ir 1.04 1.01 -8.54; Ir -1.69 1.04 -8.56; Ta 0.48 -4.87 7.31; Ir 2.37 -1.34 -8.53; Ta 1.29 5.04 7.33; Ir -3.07 -1.34 -8.53; Ir -0.34 3.37 -8.53; Ir 0.99 -3.66 -8.52; Ir 3.75 1.04 -8.56; Ir -1.70 -3.69 -8.53; Ir 2.35 3.40 -8.52; Ta 0.86 0.10 9.68; Ta -1.98 -6.27 7.31; Ta -1.51 -1.33 9.68; Ta -2.20 1.58 9.64; Ta 0.38 2.86 9.68; Ta 1.43 -2.62 9.67; Ta 3.23 1.58 9.64; Ir 0.99 5.77 -8.51; Ir -0.32 -6.05 -8.53; Ta 3.93 -1.33 9.68; Ta -0.98 -4.21 9.68; Ta -4.58 0.10 9.68; Ta -4.01 -2.62 9.67; Ir 1.04 -0.59 -10.82; Ir -1.76 -0.53 -10.81; Ir -0.24 1.77 -10.86; Ir -0.37 -2.84 -10.72; Ir 2.43 1.85 -10.81; Ir -3.01 1.85 -10.81; Ir 2.38 -2.99 -10.77; Ir 3.68 -0.53 -10.81; Ir 0.99 4.22 -10.72; Ir -3.06 -2.99 -10.77; Ir -4.40 -0.59 -10.82; Ir -1.60 -5.29 -10.86"}, "run_times": ["relaxations with the learned potential PET-MAD, which propose the guest's sites, 2 runs (108 to 112 atoms): 138 to 212 s each on 16 vCPUs (AMD EPYC, Intel Xeon).", "r²SCAN relaxation, 17 runs (108 to 113 atoms): 135 to 2,731 s each on 8 vCPUs (AMD EPYC, Intel Xeon).", "r²SCAN single point, with a search for lower electronic states, in the DFT code, 2 runs (108 to 112 atoms): 302 to 1,222 s each on 16 vCPUs (AMD EPYC, Intel Xeon).", "r²SCAN single point, with a search for lower electronic states, in the DFT code, 2 runs (108 to 109 atoms): 38 to 45 s each on one H200.", "PBEsol stresses of the perfect crystal, for its lattice, in the DFT code (1 atoms): 5 s on 16 vCPUs (AMD EPYC).", "PBEsol single point, with a search for lower electronic states, in the DFT code, 4 runs (108 to 112 atoms): 139 to 658 s each on 8 vCPUs (AMD EPYC).", "RPBE stresses of the perfect crystal, for its lattice, in the DFT code (1 atoms): 5 s on 16 vCPUs (AMD EPYC).", "RPBE single point, with a search for lower electronic states, in the DFT code, 4 runs (108 to 112 atoms): 145 to 980 s each on 8 vCPUs (AMD EPYC).", "r²SCAN single point, with a search for lower electronic states, in the DFT code, 7 runs (112 atoms): 49 to 60 s each on one H100."]}